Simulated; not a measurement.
{"formula": "Zr2RuPdBi2", "space_group": "I-42d", "property": "infrared spectrum", "method": {"name": "r²SCAN, from the harmonic vibrations at Γ and the Born charges", "program": "dft", "known_error": "In our tests of r²SCAN on 200 measured infrared and Raman lines of 41 crystals, half of the frequencies were within 1.6% and nine in ten within 7%, soft ones worst, but no intensity was compared with a measurement."}, "notes": ["By symmetry, the optical modes are 2A1 + 4B1, seen in Raman spectra alone; 5B2 + 9E, seen in both Raman and infrared spectra; and 4A2, seen in neither.", "Only a few kinds of bond are examined in naming a mode's motion, so it may also stretch others.", "The lines are at their harmonic, transverse frequencies. Stability away from Γ wasn't calculated. Intensities are areas, averaged over directions and for a mole of the formula as it's written. A relative one has the largest as 100, and is null where symmetry forbids the line. Brackets give the direction of the field that is absorbed. Only the main shares of the kinetic energy are given.", "The values leave out spin–orbit coupling."], "caution": "The crystal's structure or ground state is in some doubt; see the notes after the results.", "values": {"infrared_active_lines": 14, "strongest_line_cm-1": 201, "its_intensity_km_per_mol": 1089, "total_intensity_km_per_mol": 2228, "highest_polar_longitudinal_frequency_cm-1": 231, "lines": [{"frequency_cm-1": 79, "symmetry": "B2 (∥ c)", "relative_intensity": 2, "raman_active": true, "kinetic_energy": "Bi 72%"}, {"frequency_cm-1": 79, "symmetry": "E (⊥ c)", "relative_intensity": 0, "raman_active": true, "kinetic_energy": "Bi 74%"}, {"frequency_cm-1": 83, "symmetry": "B1", "relative_intensity": null, "raman_active": true, "kinetic_energy": "Bi 75%"}, {"frequency_cm-1": 86, "symmetry": "A2", "relative_intensity": null, "raman_active": false, "kinetic_energy": "Bi 78%, Zr 22%"}, {"frequency_cm-1": 91, "symmetry": "A1", "relative_intensity": null, "raman_active": true, "kinetic_energy": "Bi 81%, Zr 19%"}, {"frequency_cm-1": 94, "symmetry": "A2", "relative_intensity": null, "raman_active": false, "kinetic_energy": "Bi 79%, Zr 21%"}, {"frequency_cm-1": 99, "symmetry": "E (⊥ c)", "relative_intensity": 0, "raman_active": true, "kinetic_energy": "Bi 83%"}, {"frequency_cm-1": 138, "symmetry": "B1", "relative_intensity": null, "raman_active": true, "kinetic_energy": "Pd 54%, Zr 38%", "motion": "stretches Pd–Bi"}, {"frequency_cm-1": 140, "symmetry": "B2 (∥ c)", "relative_intensity": 1, "raman_active": true, "kinetic_energy": "Pd 46%, Zr 40%", "motion": "stretches Pd–Bi"}, {"frequency_cm-1": 141, "symmetry": "E (⊥ c)", "relative_intensity": 0, "raman_active": true, "kinetic_energy": "Pd 65%, Zr 28%", "motion": "stretches Pd–Bi"}, {"frequency_cm-1": 152, "symmetry": "E (⊥ c)", "relative_intensity": 9, "raman_active": true, "kinetic_energy": "Bi 41%, Zr 34%, Pd 15%"}, {"frequency_cm-1": 155, "symmetry": "B2 (∥ c)", "relative_intensity": 0, "raman_active": true, "kinetic_energy": "Bi 44%, Zr 38%, Ru 15%", "motion": "stretches Ru–Bi"}, {"frequency_cm-1": 159, "symmetry": "E (⊥ c)", "relative_intensity": 3, "raman_active": true, "kinetic_energy": "Ru 45%, Pd 30%, Zr 20%"}, {"frequency_cm-1": 163, "symmetry": "E (⊥ c)", "relative_intensity": 11, "raman_active": true, "kinetic_energy": "Zr 77%"}, {"frequency_cm-1": 181, "symmetry": "E (⊥ c)", "relative_intensity": 6, "raman_active": true, "kinetic_energy": "Pd 31%, Ru 30%, Zr 29%", "motion": "stretches Pd–Bi and Ru–Bi"}, {"frequency_cm-1": 184, "symmetry": "B2 (∥ c)", "relative_intensity": 36, "raman_active": true, "kinetic_energy": "Ru 42%, Zr 36%, Bi 20%", "motion": "stretches Ru–Bi"}, {"frequency_cm-1": 184, "symmetry": "B1", "relative_intensity": null, "raman_active": true, "kinetic_energy": "Zr 41%, Pd 36%", "motion": "stretches Pd–Bi"}, {"frequency_cm-1": 187, "symmetry": "E (⊥ c)", "relative_intensity": 6, "raman_active": true, "kinetic_energy": "Zr 50%, Bi 20%, Ru 18%"}, {"frequency_cm-1": 190, "symmetry": "B2 (∥ c)", "relative_intensity": 29, "raman_active": true, "kinetic_energy": "Zr 51%, Pd 31%"}, {"frequency_cm-1": 191, "symmetry": "A2", "relative_intensity": null, "raman_active": false, "kinetic_energy": "Zr 77%, Bi 23%"}, {"frequency_cm-1": 196, "symmetry": "B1", "relative_intensity": null, "raman_active": true, "kinetic_energy": "Ru 78%", "motion": "stretches Ru–Bi"}, {"frequency_cm-1": 196, "symmetry": "A2", "relative_intensity": null, "raman_active": false, "kinetic_energy": "Zr 80%, Bi 20%"}, {"frequency_cm-1": 197, "symmetry": "A1", "relative_intensity": null, "raman_active": true, "kinetic_energy": "Zr 81%, Bi 19%"}, {"frequency_cm-1": 201, "symmetry": "E (⊥ c)", "relative_intensity": 100, "raman_active": true, "kinetic_energy": "Ru 64%, Zr 29%", "motion": "stretches Ru–Bi"}]}, "structure": {"cell": {"a": 6.45, "c": 12.856}, "sites": [["Zr", "8d", 0.2405, 0.25, 0.125], ["Ru", "4a", 0, 0, 0], ["Pd", "4b", 0, 0, 0.5], ["Bi", "8d", 0.7521, 0.25, 0.125]], "relaxed_in": "r²SCAN", "starting_structure": "a calculated one from the Open Quantum Materials Database"}, "ground_state": {"method": "r²SCAN", "program": "dft", "energy_above_hull_meV_per_atom": 0, "magnetic_order": "none"}, "notes_on_the_results": {"notes": ["The Born charges, as means over directions and each element's atoms, are 3.18 for Zr, −6.48 for Ru, −3.11 for Pd and 1.62 for Bi. A line's dipole needn't follow from the mean Born charges, since their principal values run from 2.53 to 3.97 for Zr.", "The remaining notes are on the crystal's structure and ground state.", "Spin–orbit coupling narrows the gap in r²SCAN little, if at all. In our tests on such compounds of Pb, Bi or Po, that gap was typically 20 to 30% narrower than HSE06's, which may itself be too wide."]}, "run_times": {"this_property": ["r²SCAN DFPT Γ-point phonons, permittivity and Born charges with their ground state (12 atoms, 5×5×5 k-mesh, further k-points of its own for the field's response): 83 s on 16 vCPUs (AMD EPYC)."]}}